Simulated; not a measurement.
{"formula": "Sr2TeF2", "space_group": "I4/mmm", "property": "orbital make-up of the electronic states", "method": {"name": "r²SCAN, with Löwdin's projections of the states", "program": "our DFT code", "known_error": "In our tests on 61 crystals, our DFT code and VASP agreed within 0.05 eV on a centre and 1 point on a share nine times in ten, but another choice of orbitals often changes a share by 10 to 60% of itself, and typically moves a centre by 0.1 eV, or by 0.3 for an early metal's d and 0.7 for a metal's p."}, "notes": ["Our DFT code projects the states on free atoms' orbitals, made orthogonal by Löwdin's method, and our own script averages over energy, so counts and shares are approximate.", "A shell's centre is the mean energy of the middle 80% of its filled states, over all its element's atoms, and its marks are the means around their 10% and 90% points. Its count includes its share of the bonds, so a formally empty shell has one too.", "What a shell has below the lowest energy that is counted, as in the 2s bands of N, O and F, is left out, so its count can be short.", "Energies are from the valence-band top, and states are counted down to −12 eV, or −17 for Te 5s. A shell may have gaps between its marks, so its centre is a mean and needn't be a level. Weight in a distant band can pull a mark far out, and the centre too.", "The shares of the highest filled and the lowest empty state are means over any states that are degenerate with them. Those within 0.3 eV can differ, since a flatter band nearby can outweigh that state.", "The rest of the states lies in shells that aren't named, such as most elements' outer s, or in no orbital, as between the atoms. Most metals' empty p shells aren't projected on, so their neighbours' counts and shares take in part of that weight.", "The empty d shell of Sr is projected on for the shares, and not for the counts.", "The d shell of Sr is wide enough to take in part of the neighbours' states, so its weight in the filled states can be too high.", "These states are calculated without spin–orbit coupling, which would split Te 5p.", "The remaining notes are on the crystal's structure and ground state.", "The gap in r²SCAN is typically 20 to 30% too narrow, by our tests."], "structure": {"cell": {"a": 4.161, "c": 13.18}, "sites": [["Sr", "4e", 0, 0, 0.3534], ["Te", "2a", 0, 0, 0], ["F", "4d", 0, 0.5, 0.25]], "relaxed_in": "r²SCAN", "starting_structure": "a calculated one, made by putting other elements into a structure from the Materials Project or the Crystallography Open Database and relaxing it with the learned potential PET-OMat"}, "values": {"filled_shells": {"Te 5s": {"electrons_per_atom": 1.9, "centre_eV": -9.89, "lower_mark_eV": -10.2, "upper_mark_eV": -9.6}, "Te 5p": {"electrons_per_atom": 5.4, "centre_eV": -1.47, "lower_mark_eV": -2.5, "upper_mark_eV": -0.4}, "F 2p": {"electrons_per_atom": 5.8, "centre_eV": -5.84, "lower_mark_eV": -6.3, "upper_mark_eV": -5.3}}, "shares_within_0.3_eV_of_the_valence_band_top_percent": {"Te 5p": 84, "Sr 4d": 14, "F 2p": 1, "the rest": 1}, "shares_within_0.3_eV_of_the_conduction_band_bottom_percent": {"Sr 4d": 64, "F 2p": 3, "Te 5p": 1, "the rest": 32}, "shares_of_the_highest_filled_state_percent": {"Te 5p": 85, "Sr 4d": 14, "F 2p": 1}, "shares_of_the_lowest_empty_state_percent": {"Sr 4d": 71, "F 2p": 4, "Te 5s": 1, "the rest": 24}}, "ground_state": {"method": "r²SCAN", "program": "our DFT code", "energy_above_hull_meV_per_atom": 16, "magnetic_order": "none"}, "run_times": {"this_property": ["Our DFT code, r²SCAN single point with density of states, 2 runs (5 atoms, 7×7×7 k-mesh, 14×14×14 k-mesh for the density of states): 20 s each on 4 vCPUs (AMD EPYC).", "Of these, the runs added for the analysis of the shells (methods run: r²SCAN) used 80 vCPU-seconds.", "Of these, the runs added for the analysis of the band edges (methods run: r²SCAN) used 80 vCPU-seconds.", "A calculation may also rest on runs that weren't added for it."]}}